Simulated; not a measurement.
{"formula": "MgCdZn2Se4", "space_group": "I-42m", "property": "Seebeck coefficient against doping and temperature", "of": {"carriers": "holes"}, "method": {"name": "Boltzmann equation at a constant relaxation time, on r²SCAN's bands with spin–orbit coupling and without rVV10", "program": "The DFT code and BoltzTraP2 26.3.1"}, "notes": ["BoltzTraP2 interpolated the bands from 93 k-points that symmetry leaves distinct, and misses further points near the edges by about 1 meV.", "Each mass is that of one parabolic band with as many holes and the same conductivity or Seebeck coefficient.", "The values without an axis are for grains of all orientations side by side.", "While one sign of carrier conducts, the coefficient depends on how the relaxation time changes with energy, and not on its length. The second set of values has scattering in proportion to the density of states, which in doped crystals missed measurements by more, nearly always falling short, and sometimes had the wrong sign.", "Doping only moves the Fermi level in the static crystal's bands, which is crude at 10²¹ per cm³. Phonon drag and polarons are left out, and whether the crystal can be so doped or so heated isn't calculated.", "The remaining notes are on the crystal's structure and ground state.", "The gap in r²SCAN+rVV10 is typically 20 to 30% too narrow, by our tests."], "caution": "Some of these results are doubtful; see the notes after them.", "structure": {"cell": {"a": 5.795, "c": 11.774}, "sites": [["Mg", "2a", 0, 0, 0], ["Cd", "2b", 0, 0, 0.5], ["Zn", "4d", 0, 0.5, 0.25], ["Se", "8i", 0.2438, 0.2438, 0.1343]], "relaxed_in": "r²SCAN+rVV10", "starting_structure": "a calculated one from the Alexandria database"}, "values": {"net_doping_per_cm3": [1e+18, 1e+19, 1e+20, 1e+21], "seebeck_coefficient_microvolt_per_K": {"300 K": [522, 329, 157, 54], "600 K": [635, 438, 249, 104], "900 K": [703, 505, 311, 146]}, "seebeck_coefficient_with_scattering_by_density_of_states_microvolt_per_K": {"300 K": [413, 229, 98, 22], "600 K": [546, 351, 173, 49], "900 K": [616, 418, 229, 78]}, "seebeck_coefficient_by_axis_microvolt_per_K": {"a": {"300 K": [518, 326, 157, 55], "600 K": [635, 438, 249, 106], "900 K": [704, 506, 312, 146]}, "c": {"300 K": [531, 335, 158, 52], "600 K": [636, 438, 248, 102], "900 K": [701, 503, 309, 144]}}, "conductivity_over_relaxation_time_1e18_per_ohm_m_s": {"300 K": [0.032, 0.31, 3.0, 26], "600 K": [0.029, 0.29, 2.8, 25], "900 K": [0.027, 0.27, 2.6, 24]}, "conductivity_over_relaxation_time_by_axis_1e18_per_ohm_m_s": {"a": {"300 K": [0.033, 0.32, 3.1, 26], "600 K": [0.029, 0.29, 2.9, 26], "900 K": [0.027, 0.27, 2.7, 25]}, "c": {"300 K": [0.029, 0.29, 2.9, 24], "600 K": [0.028, 0.27, 2.7, 24], "900 K": [0.025, 0.25, 2.5, 23]}}, "fermi_level_below_the_valence_band_top_eV": {"300 K": [-0.08, -0.02, 0.06, 0.24], "600 K": [-0.23, -0.11, 0.02, 0.22], "900 K": [-0.41, -0.23, -0.05, 0.2]}, "conductivity_mass_in_electron_masses": {"300 K": [0.89, 0.9, 0.94, 1.1], "600 K": [0.98, 0.98, 1.0, 1.1], "900 K": [1.1, 1.1, 1.1, 1.2]}, "seebeck_mass_in_electron_masses": {"300 K": [1.3, 1.3, 1.4, 1.8], "600 K": [1.5, 1.5, 1.6, 1.9], "900 K": [1.7, 1.7, 1.7, 1.9]}, "highest_power_factor_over_relaxation_time_1e10_W_per_m_K2_s": {"300 K": 7.8, "600 K": 27, "900 K": 51}, "doping_at_that_power_factor_per_cm3": {"300 K": 2e+20, "600 K": 1e+21, "900 K": 1e+21}, "seebeck_coefficient_at_that_power_factor_microvolt_per_K": {"300 K": 118, "600 K": 104, "900 K": 146}, "gap_of_these_bands_eV": 1.84}, "ground_state": {"method": "r²SCAN+rVV10", "program": "dft", "energy_above_hull_meV_per_atom": 22, "magnetic_order": "none"}, "notes_on_the_results": {"notes": ["The bands have a gap of 1.84 eV, against a gap of 1.96 eV without spin–orbit coupling.", "Within 0.3 eV of their top, the valence bands have maxima at Γ (one valley) and at Γ (one valley, 0.04 eV lower).", "The highest power factor is sought among the dopings of 10¹⁷ to 10²¹ per cm³ that give the coefficient the carriers' own sign, and leave the Fermi level within 0.5 eV of the gap. At 600 and 900 K it is still rising at one of those limits."], "on_the_method": {"known_error": "In our only tests with gaps over 1 eV in r²SCAN, on three oxides and TiCoSb, whose gaps reach 2.2 eV, it fell short of all 14 measured coefficients, typically by a third."}}, "run_times": {"this_property": ["r²SCAN single point, 2 runs (8 atoms): 9 s (75 k-points) and 13 s (200 k-points) on 4 vCPUs (AMD EPYC).", "r²SCAN single point with band energies, 2 runs (8 atoms, 75 k-points): 9 s (bands at 3 k-points) and 21 s (bands at 49 k-points) on 4 vCPUs (AMD EPYC).", "r²SCAN+SOC single point with band energies, 3 runs (8 atoms, 75 k-points): from 11 s (bands at 20 k-points) to 26 s (bands at 58 k-points) on 16 vCPUs (AMD EPYC), summing to 57 s.", "r²SCAN+SOC single point with band energies (8 atoms, 75 k-points, bands at 12 k-points): 29 s on 4 vCPUs (AMD EPYC).", "BoltzTraP2, band interpolation and Boltzmann transport (8 atoms, 14 bands, 93 irreducible k-points): 11 s on 4 vCPUs (AMD EPYC).", "BoltzTraP2, band interpolation and search for valleys (8 atoms, 14 bands, 93 irreducible k-points): 9 s on 4 vCPUs (AMD EPYC).", "Together these used 22 vCPU-minutes."]}}